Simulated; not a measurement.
{"formula": "K2SiO3", "space_group": "P2_1/c", "property": "relaxed structure and ground state", "method": {"name": "RPBE", "program": "dft", "in_general": "The crystal is relaxed with density functional theory in a plane-wave PAW code, using RPBE, a GGA functional, with spin. DFT starts from a learned potential's guess (PET-MAD or PET-OMat) where that lies near the starting structure, and from the starting structure too where the guess goes far. A few collinear magnetic orders are tried wherever a moment survives, and the relaxation keeps the starting symmetry unless such an order lowers it. All this is at 0 K, for perfectly ordered crystals, without zero-point energy, spin–orbit coupling, a Hubbard U or long-range dispersion forces."}, "values": {"volume_Å3_per_atom": 18.9, "density_g_per_cm3": 2.26, "formation_energy_eV_per_atom": -2.19, "band_gap_eV": 3.65, "least_direct_gap_eV": 3.65, "magnetic_order": "none"}, "structure": {"cell": {"a": 6.435, "b": 13.703, "c": 16.269, "beta": 108.41}, "sites": [["K", "4e", -0.0121, 0.0939, 0.4182], ["K", "4e", 0.0823, 0.1385, 0.8643], ["K", "4e", 0.1327, 0.6731, 0.2991], ["K", "4e", 0.279, 0.5801, 0.5248], ["K", "4e", 0.3682, 0.5183, 0.7896], ["K", "4e", 0.4638, 0.6777, 0.9841], ["Si", "4e", 0.1498, 0.1474, 0.6429], ["Si", "4e", 0.2737, 0.1368, 0.1146], ["Si", "4e", 0.4485, 0.2313, 0.296], ["O", "4e", 0.0847, 0.6178, 0.8465], ["O", "4e", 0.1127, 0.0468, 0.1203], ["O", "4e", 0.1192, 0.2601, 0.5956], ["O", "4e", 0.3043, 0.7475, 0.641], ["O", "4e", 0.2512, 0.073, 0.5876], ["O", "4e", 0.2794, 0.1842, 0.342], ["O", "4e", 0.3371, 0.1639, 0.7435], ["O", "4e", 0.4043, 0.125, 0.0443], ["O", "4e", 0.4626, 0.1559, 0.2141]], "relaxed_in": "RPBE", "starting_structure": "a measured one from the Crystallography Open Database", "before_relaxation": {"space_group": "P2_1/c", "cell": {"a": 6.27, "b": 12.808, "c": 15.788, "beta": 107.47}, "sites": [["K", "4e", 0.0203, 0.1136, 0.4194], ["K", "4e", 0.1092, 0.1185, 0.8619], ["K", "4e", 0.1189, 0.6938, 0.3005], ["K", "4e", 0.2738, 0.5856, 0.5283], ["K", "4e", 0.3442, 0.5062, 0.7802], ["K", "4e", 0.4253, 0.645, 0.9961], ["Si", "4e", 0.1718, 0.1206, 0.6372], ["Si", "4e", 0.2729, 0.1506, 0.1034], ["Si", "4e", 0.467, 0.245, 0.2875], ["O", "4e", 0.0604, 0.5869, 0.8501], ["O", "4e", 0.1018, 0.0627, 0.1131], ["O", "4e", 0.1327, 0.2363, 0.5846], ["O", "4e", 0.28, 0.7324, 0.655], ["O", "4e", 0.2825, 0.0426, 0.5838], ["O", "4e", 0.3049, 0.1966, 0.3375], ["O", "4e", 0.3492, 0.1441, 0.7373], ["O", "4e", 0.3991, 0.1306, 0.0325], ["O", "4e", 0.4681, 0.1689, 0.2026]]}}, "measured": ["Measured at an unlisted temperature: a = 6.270 Å, b = 12.808 Å, c = 15.788 Å and β = 107.47° (Revue de Chimie Minerale 18, 593, 1981; COD 1530995). The relaxed volume is 12.6% larger. In the measured cell, the relaxed fractional coordinates put the farthest atom 0.55 Å from its measured place. One K atom's 2 nearest Si in the measured crystal lie at a mean of 3.27 Å, and in the relaxed one the same atoms lie at a mean of 3.52 Å. One K atom's 6 nearest O in the measured crystal lie at a mean of 2.79 Å, and in the relaxed one the same atoms lie at a mean of 3.00 Å. Either the calculation or the measurement may be at fault, since published coordinates are often much less sure than the cell."], "notes_on_the_results": {"notes": ["Relaxed K₂SiO₃: space group P2_1/c, 72 atoms in the primitive cell, 18.90 Å³ per atom, 2.26 g/cm³", "Neighbours: K1 has 6 O (4 at 2.74 to 2.84 and 2 at 3.26 to 3.56 Å), 2 Si at 3.49 and 3.55 Å and 3 K (1 at 3.54, 1 at 3.57 and 1 at 3.67 Å) [2 more O at 4.01 Å]. K2 has 6 O at 2.82 to 3.27 Å. K3 has 7 O at 2.69 to 3.32 Å [1 more O at 3.65 Å]. K4 has 6 O (5 at 2.69 to 2.94 and 1 at 3.47 Å), 1 Si at 3.32 Å and 1 K at 3.46 Å [1 more O at 3.97 Å]. K5 has 6 O at 2.67 to 3.01 Å. K6 has 5 O at 2.79 to 3.20 Å [1 more O at 3.51 Å]. Si1, Si2 and Si3 have 4 O at 1.62 to 1.71 Å [SiO₄ tetrahedron, angles 104 to 117°]. O1, O4, O6 and O8 have 1 Si at 1.62 to 1.64 Å and 5 K at 2.67 to 3.32 Å. O2 has 1 Si at 1.63 Å and 5 K at 2.76 to 2.92 Å. O3 has 2 Si at 1.70 and 1.71 Å (134° apart) and 4 K (1 at 2.86 and 3 at 3.47 to 3.56 Å). O5 has 1 Si at 1.63 Å and 4 K at 2.73 to 2.85 Å. O7 and O9 have 2 Si at 1.71 Å (129 to 130° apart) and 2 K at 2.69 to 2.95 Å. The shortest Si–Si distance is 3.09 Å.", "DFT ends in this structure from a learned potential's guess, which lay near the starting structure.", "Formation energy: −2.190 eV per atom, from bcc K (space group Im-3m), Si (space group Fd-3m) and O₂ molecules.", "Magnetism: no moments survive from a start with parallel spins.", "Band gap (RPBE): 3.65 eV, direct, at Γ."]}, "run_times": {"this_calculation": ["The learned potential PET-MAD, first guess at the structure, which DFT may not use (72 atoms): 20 s on 4 vCPUs (AMD EPYC).", "RPBE single point, 2 runs (72 atoms): 34 s (8 k-points, spin-polarised) and 66 s (45 k-points) on 16 vCPUs.", "RPBE relaxation, 2 runs (72 atoms, 8 k-points): 32 s (2 steps) and 45 s (9 steps) on 16 vCPUs.", "RPBE single point with band energies, 2 runs (72 atoms, 8 k-points): 28 s (bands at 5 k-points) and 48 s (bands at 27 k-points) on 16 vCPUs.", "Together these used 69 vCPU-minutes."]}}